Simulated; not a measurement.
{"formula": "Th2Se5", "space_group": "Pbcn", "property": "refractive index and optical absorption", "method": {"name": "r²SCAN by independent particles, moved to HSE06's gap, without excitons, local fields, phonons or spin–orbit coupling", "program": "dft", "known_error": "In our tests on 54 crystals with direct gaps over 1.2 eV, it missed the refractive index measured below the gap by 3% on average, while Abbe numbers were about a quarter too high, and absorption near the edge was often only half the measured."}, "notes": ["Local fields, which are strong in a molecule or a molecular ion, would lower the index most along its bonds, and can halve the birefringence.", "The onsets share the error of HSE06's gap. In our tests on 150 semiconductors to which it gave 1 to 4 eV, HSE06 missed the measured gap by 0.3 eV on average, and was up to about 1 eV too narrow in ionic ones.", "Coordinates of k are in the reciprocal axes of the conventional cell."], "caution": "Some of these results are doubtful; see the notes after them.", "values": {"refractive_index_at_long_wavelengths": 3.99, "electronic_permittivity": 16.4, "refractive_index_at_589_nm": 2.23, "refractive_index_at_589_nm_by_polarisation": {"along a": 1.66, "along b": 3.38, "along c": 1.65}, "birefringence_at_long_wavelengths": 1.501, "birefringence_at_589_nm": 1.731, "abbe_number": null, "onset_of_direct_absorption_at_1_per_μm_eV": 1.43, "onset_above_band_gap_eV": 0.06, "onset_of_direct_absorption_at_10_per_μm_eV": 1.46, "direct_absorption_at_589_nm_per_μm": 36, "efficiency_of_an_ideal_solar_cell_0.5_μm_thick_by_direct_absorption_percent": 31.4}, "structure": {"cell": {"a": 8.029, "b": 10.722, "c": 8.041}, "sites": [["Th", "8d", 0.262, 0.1471, -0.0129], ["Se", "4c", 0, 0.7496, 0.25], ["Se", "8d", 0.11, 0.1021, 0.3596], ["Se", "8d", 0.1325, 0.3927, 0.1162]], "relaxed_in": "r²SCAN", "starting_structure": "a measured one from the Crystallography Open Database"}, "ground_state": {"method": "r²SCAN", "program": "dft", "energy_above_hull_meV_per_atom": 0, "magnetic_order": "none"}, "notes_on_the_results": {"notes": ["Every transition is moved up by 0.32 eV, which makes the least direct gap 1.39 eV, as in HSE06. The band gap in HSE06 is 1.36 eV, and without phonons nothing is absorbed between the two.", "The transition across r²SCAN's least direct gap, at a point near k = (0.43, 0, 0.08), is forbidden or nearly so: its Kane energy 2|p|²/m is under 0.01 eV. The first transition at that point whose mean Kane energy is 1 eV or more lies 0.12 eV higher. But absorption is strong just above that gap, so the transition across the least direct gap doesn't describe the edge.", "Some polarisation reaches 1 per μm at 1.42 eV, and at 2.11 eV all of them do, a spread of 0.69 eV. By axis, it is first reached at 1.42 eV along a, 2.11 eV along b and 1.42 eV along c.", "Up to 8 eV, the mean ε₂, smoothed by 0.1 eV, has peaks of 45 at 1.6 eV and 13 at 5.1 eV.", "Light of 589 nm lies above the direct gap, so the index there is the real part of a complex one, which we haven't tested and which can change fast with the wavelength. The mean index rises by 0.1845 from 656 to 486 nm, for an Abbe number of 6.7, which doesn't count, since the crystal absorbs at or near those wavelengths.", "The mean indices, the absorption, its onsets and the efficiency are from n and k averaged over the three principal polarisations, whose permittivities are the eigenvalues of the complex tensor. The electronic permittivity is the mean of those eigenvalues in the static limit, and so needn't be the mean index squared. At 589 nm the three polarisations have indices of 1.65, 1.66 and 3.38, and coefficients 4πk/λ of 53, 53 and 0.95 per μm. Where the polarisations differ much, a real film or powder can be far from their mean, depending on its grains' size and orientation. Strong transitions at lower photon energies push at least one polarisation's ε₁ near or below zero there. Local fields and those transitions' lifetimes would move and weaken that resonance, so the values at this wavelength are only rough.", "Sunlight (AM1.5G) offers 34.3 mA/cm² above the band gap of 1.36 eV, of which a film 500 nm thick on a mirror, with no reflection at its front, absorbs 32.0. With only the radiative loss of a perfect absorber with that gap, a film's efficiency would be 31.4%.", "The remaining notes are on the crystal's structure and ground state.", "At its size, the gap in r²SCAN is typically 20 to 40% too narrow, by our tests, and can be under half the real one."]}, "run_times": {"this_property": ["HSE06 single point with band energies (28 atoms, 24 k-points, bands at 4 k-points): 60 s on 32 vCPUs (AMD EPYC).", "r²SCAN single point with independent-particle optics (28 atoms, 36 k-points, 222 empty bands, k·p interpolation between the k-points): 27 min on 16 vCPUs (AMD EPYC).", "r²SCAN single point with independent-particle optics (28 atoms, 36 k-points, 1 k-point for the optics, 138 empty bands): 56 s on 4 vCPUs (AMD EPYC).", "Together these used 7.9 vCPU-hours."]}}